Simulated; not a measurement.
{"material": "amorphous Si₄₀Al₃₈Hf₂₂ oxide", "family": "amorphous high-κ oxides", "design": {"base": "Al", "second": "Si", "second_percent": 40, "third": "Hf", "third_percent": 22, "fourth": null, "fourth_percent": 0, "nitrogen": 0}, "nominal_atomic_percent": {"Al": 13.52, "Hf": 7.83, "O": 64.41, "Si": 14.23}, "method": "The learned potential PET-MAD-S 1.6 cooled 6 melts of about 103 atoms (starting temperature 3800 to 4200 K) at 84 to 91 K/ps, with its pressure corrected to DFT's, to 45% of their starting temperature, and then to 300 K in a few ps. r²SCAN+rVV10 then relaxed each glass's atoms and volume at 0 K. Springs kept the hot anions from pairing. So fast a quench leaves more disorder than a real glass has, and the composition may really crystallise or unmix. VASP then calculated the cells in r²SCAN+rVV10 at one k-point, without spin. A cell counts as relaxed if no force is over 0.15 eV/Å. A learned potential proposes how the ions follow a strain or a field, and directions in which it slides are pinned. That can leave one cell's modulus a fifth too high. The moduli are Voigt's averages, an upper bound. Neighbours are counted within 1.32 times the cation's usual distance to its three nearest anions, and their means are over the cations. The mean bond length averages each kind of bond's median. The formation energy is from the elements' crystals and molecules, whose runs had their own cutoff and k-meshes, with no correction. The electrons' responses are plain r²SCAN's. The spectrum is of independent electrons on a finer mesh, with the empty bands raised by HSE06's shift. Tauc's line is fitted where α is 30,000 to 200,000 per cm, and no gap is given where it ends well below the cells' lowest transitions. The index is at 633 nm, from ε∞ in a finite field, with that spectrum's dispersion.", "check_against_measurements": {"summary": "Against measurements on dense films and bulk glasses of oxides and oxynitrides, this method's mean error, and its root-mean-square error in a change, were: density 1% low and 5% (45 cases); Young's modulus 18% low and 21% (29 cases); index 1% high and 3% (34 cases); dielectric constant κ 3% low and 37% (76 cases); Tauc gap 13% low and 23% (31 cases, and 1 with no value). Over amorphous materials of all sorts, they were 1% high and 2% for 50 bond lengths, and 1% high and 13% for 53 coordination numbers. No formation energy or thermal conductivity was compared.", "properties": {"density": {"bar": "met", "least_change_taken_as_resolved": "12%"}, "Young's modulus": {"bar": "missed, with an error in a change of 21% (23% among films), against a bar of 11% and 64% for predicting no change", "least_change_taken_as_resolved": "26%"}, "refractive index": {"bar": "missed, with an error in a change of 4.1% among films, against a bar of 3.5% and 19% for predicting no change", "least_change_taken_as_resolved": "7%"}, "dielectric constant κ": {"bar": "missed, with an error in a change of 37% (45% among films), against a bar of 15% and 90% for predicting no change", "least_change_taken_as_resolved": "57%"}, "Tauc gap": {"bar": "missed, with an error in a change of 23%, against a bar of 9% and 39% for predicting no change", "least_change_taken_as_resolved": "26%"}, "mean bond length": {"bar": "missed, with an error in a change of 2.7% among films, against a bar of 2% and 22% for predicting no change", "least_change_taken_as_resolved": "4%"}, "mean coordination number": {"bar": "missed, with an error in a change of 13% (15% among films), against a bar of 10% and 69% for predicting no change", "least_change_taken_as_resolved": "17%"}}}, "density_g_per_cm3": {"mean": 4.24, "standard_error": 0.074, "cells": 6}, "youngs_modulus_gpa": {"mean": 103.811, "standard_error": 4.999, "cells": 6}, "refractive_index": {"mean": 1.694, "standard_error": 0.017, "cells": 4}, "static_dielectric_constant": {"mean": 8.26, "standard_error": 0.485, "cells": 4}, "tauc_gap_ev": {"mean": 6.163, "standard_error": 0.053, "cells": 4}, "mean_coordination": {"mean": 4.682, "standard_error": 0.035, "cells": 6}, "mean_bond_length_angstrom": {"mean": 1.831, "standard_error": 0.003, "cells": 6}, "formation_energy_ev_per_atom": {"mean": -3.186, "standard_error": 0.007, "cells": 6}, "reuss_lower_bound_on_youngs_modulus_gpa": 87.354, "neighbours": {"Al": {"O": {"number": 4.464, "median_distance_angstrom": 1.796}}, "Hf": {"O": {"number": 6.271, "median_distance_angstrom": 2.114}}, "O": {"Al": {"number": 0.942, "median_distance_angstrom": 1.796}, "Hf": {"number": 0.756, "median_distance_angstrom": 2.114}, "Si": {"number": 0.889, "median_distance_angstrom": 1.627}}, "Si": {"O": {"number": 4.023, "median_distance_angstrom": 1.627}}}, "spectrum": {"note": "Near and below the gap it includes the defect states that so fast a quench leaves.", "photon_energy_ev": [5.2, 5.7, 6.2, 6.7, 7.2, 7.7, 8.2, 8.7, 9.2], "epsilon_2": [0.0, 0.002, 0.038, 0.182, 0.533, 1.131, 1.799, 2.003, 2.072]}, "notes_on_the_results": {"remarks": ["HSE06's highest filled and lowest empty levels at Γ, which may be a defect's, lie 5.73, 5.54, 5.89, 5.74 eV apart in the cells. It puts the six levels on each side of the gap 1.20 eV further apart, on average, than r²SCAN does.", "Tauc's line is fitted to the cells' mean r²SCAN spectrum of independent electrons, raised by that much, where α is 30,000 to 200,000 cm⁻¹. α first reaches 10,000 cm⁻¹ at 6.35 eV and 100,000 cm⁻¹ at 7.25 eV.", "The cells' own indices are 1.715, 1.642, 1.701, 1.717, and those cells' mean density is 4.261 g/cm³."]}, "run_times": ["melt and quench on the learned potential PET-MAD-S 1.6 (with VASP's single points, to correct its pressure), 6 runs (101 to 104 atoms): 3,355 to 7,280 s each on 4 vCPUs (AMD EPYC, Intel Xeon).", "r²SCAN+rVV10 relaxation in VASP, 6 runs (101 to 104 atoms): 365 to 781 s each on 16 vCPUs (AMD EPYC, Intel Xeon).", "r²SCAN response to a field in VASP, 4 runs (101 to 104 atoms): 1,263 to 2,077 s each on 16 vCPUs (AMD EPYC, Intel Xeon).", "r²SCAN+rVV10 force constants in VASP, 4 runs (101 to 104 atoms): 542 to 841 s each on 16 vCPUs (AMD EPYC).", "r²SCAN+rVV10 elastic constants in VASP, 6 runs (101 to 104 atoms): 840 to 1,162 s each on 16 vCPUs (AMD EPYC).", "HSE06 levels in VASP, 4 runs (101 to 104 atoms): 128 to 267 s each on 16 vCPUs (AMD EPYC).", "r²SCAN optical spectrum in VASP, 4 runs (101 to 104 atoms): 474 to 806 s each on 16 vCPUs (AMD EPYC).", "r²SCAN response to a field in VASP (again, by damped steps, as the Born charges had missed their sum rule) (104 atoms): 2,233 s on 16 vCPUs (AMD EPYC)."]}